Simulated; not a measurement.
{"formula": "BiSBr", "space_group": "Pnma", "property": "relaxed structure and ground state", "method": {"name": "LDA", "program": "dft", "in_general": "The crystal is relaxed with density functional theory in a plane-wave PAW code, using LDA, the local density approximation, with spin. DFT starts from a learned potential's guess (PET-MAD or PET-OMat) where that lies near the starting structure, and from the starting structure too where the guess goes far. A few collinear magnetic orders are tried wherever a moment survives, and the relaxation keeps the starting symmetry unless such an order lowers it. All this is at 0 K, for perfectly ordered crystals, without zero-point energy, spin–orbit coupling, a Hubbard U or long-range dispersion forces.", "caveats": ["Spin–orbit coupling, which is left out, may narrow this gap. In our tests on 266 insulators with bismuth, pooled over methods from PBE and r²SCAN to hybrids and G₀W₀, it took 0.45 eV off the gap in the median, and up to 1.7.", "Its PAW files were made for PBE, and in tests two programs' LDA formation energies typically differed by 0.01 eV per atom, and by 0.02 in oxides."]}, "structure": {"cell": {"a": 7.982, "b": 3.998, "c": 9.568}, "sites": [["Bi", "4c", 0.1458, 0.25, 0.1327], ["S", "4c", 0.3315, 0.25, 0.4442], ["Br", "4c", 0.0117, 0.25, 0.6713]], "relaxed_in": "LDA", "starting_structure": "a calculated one from the Materials Project", "before_relaxation": {"space_group": "Pnma", "cell": {"a": 8.39, "b": 4.085, "c": 10.011}, "sites": [["Bi", "4c", 0.128, 0.25, 0.1326], ["S", "4c", 0.3347, 0.25, 0.4524], ["Br", "4c", 0.0126, 0.25, 0.6789]]}}, "values": {"volume_Å3_per_atom": 25.45, "density_g_per_cm3": 6.98, "formation_energy_eV_per_atom": -0.569, "band_gap_eV": 1.73, "least_direct_gap_eV": 1.84, "magnetic_order": "none"}, "notes_on_the_results": {"notes": ["Relaxed BiSBr: space group Pnma, 12 atoms in the primitive cell, 25.45 Å³ per atom, 6.98 g/cm³", "Neighbours: Bi has 4 S (1 at 2.61, 2 at 2.70 and 1 at 3.33 Å) and 4 Br (2 at 3.02 and 2 at 3.41 Å). S has 4 Bi (1 at 2.61, 2 at 2.70 and 1 at 3.33 Å). Br has 4 Bi (2 at 3.02 and 2 at 3.41 Å, the nearest two 83° apart). The shortest Bi–Bi distance is 3.98 Å.", "The strongest bonds, judged by their lengths, began as chains and now form a three-dimensional network. A bond that joins them, Bi–Br, has shortened from 3.67 to 3.41 Å.", "Formation energy: −0.569 eV per atom, from rhombohedral Bi (space group R-3m), orthorhombic S₈ (space group Fddd) and solid Br₂ (space group Cmce).", "Magnetism: no moments survive from a start with parallel spins.", "Band gap (LDA): 1.73 eV, indirect, from a point near k = (0, 0.19, 0) to a point near k = (0.25, 0, 0.33). The least direct gap is 1.84 eV, at a point near k = (0.25, 0, 0.33). Spin–orbit coupling, which is left out, may narrow this gap. In our tests on 266 insulators with bismuth, pooled over methods from PBE and r²SCAN to hybrids and G₀W₀, it took 0.45 eV off the gap in the median, and up to 1.7. Here k is in the reciprocal axes of the conventional cell."]}, "run_times": {"this_calculation": ["LDA single point (12 atoms, 36 k-points, spin-polarised): 16 s on 4 vCPUs (Intel Xeon).", "LDA relaxation (12 atoms, 36 k-points, 12 steps): 68 s on 4 vCPUs (Intel Xeon).", "LDA relaxation (12 atoms, 126 k-points, 2 steps): 5 s on 16 vCPUs (AMD EPYC).", "LDA single point with band energies, 3 runs (12 atoms, 36 k-points): from 4 s (bands at 14 k-points) to 23 s (bands at 69 k-points) on 4 vCPUs, summing to 40 s.", "Together these used 9.6 vCPU-minutes."]}}